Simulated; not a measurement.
{"formula": "K2Mn3Br8", "space_group": "C2/m", "property": "effective masses", "method": {"name": "r²SCAN+U+rVV10 without spin–orbit coupling or phonons, as the bare bands' conductivity masses, averaged over each edge's carriers at 300 K", "program": "The DFT code and BoltzTraP2 26.3.1"}, "notes": ["A carrier's mass is the harmonic mean over directions.", "The distance to the next band is the least at one k-point, among the states within 0.1 eV of the edge.", "The masses are averaged over magnetic domains.", "The moments are held in their order, which a real crystal may have lost at 300 K. Another order, even of nearly the same energy, can halve or double a heavy mass.", "Values are capped at 50 mₑ. A heavier mass is only rough, and the interpolation's noise can make it far too light.", "These masses can depend strongly on the U, and with the same U two codes differed by a quarter in one of our tests. Real carriers in such a crystal may hop as small polarons, which are left out.", "The remaining notes are on the crystal's structure and ground state.", "In our tests on five chlorides and bromides, the gap in r²SCAN with a U was up to 1.5 eV too narrow.", "r²SCAN+U+rVV10 can choose the wrong magnetic order, or give one to a crystal that really has none."], "caution": "Some of these results are doubtful; see the notes after them.", "values": {"electron_mass_mₑ": 0.98, "electron_masses_by_direction_mₑ": {"along b": 0.73, "at 4° from c": 1.0, "at 4° from the normal to the bc plane": 1.4}, "electron_density_of_states_mass_mₑ": 0.77, "effective_density_of_conduction_states_at_300_K_per_cm3": 1.7e+19, "distance_to_the_next_conduction_band_of_its_spin_eV": 0.18, "hole_mass_mₑ": 14, "hole_masses_by_direction_mₑ": {"along c": 7.9, "along b": 12, "normal to the bc plane": "over 50"}, "hole_density_of_states_mass_mₑ": 8.3, "effective_density_of_valence_states_at_300_K_per_cm3": 6e+20, "distance_to_the_next_valence_band_of_its_spin_eV": 0.0}, "structure": {"cell": {"a": 15.614, "b": 7.92, "c": 6.884, "beta": 107.55}, "sites": [["K", "4i", 0.2604, 0, 0.8324], ["Mn", "2a", 0, 0, 0], ["Mn", "4h", 0, 0.2603, 0.5], ["Br", "4i", 0.1009, 0, 0.4001], ["Br", "4i", 0.3907, 0, 0.5533], ["Br", "8j", 0.0986, 0.2371, 0.8933]], "relaxed_in": "r²SCAN+U+rVV10 (U = 1.7 eV on Mn)", "starting_structure": "a calculated one from the Alexandria database"}, "ground_state": {"method": "r²SCAN+U+rVV10", "program": "dft", "energy_above_hull_meV_per_atom": 33, "magnetic_order": "antiferromagnetic"}, "notes_on_the_results": {"notes": ["Holes: 7.91 mₑ along c, 12.5 along b and 110 normal to the bc plane, with a harmonic mean of 13.9. Their density-of-states mass, with all bands and valleys, is 8.31 mₑ. At the edge's own wavevector, the next band of its spin lies 0.27 eV lower. Among the states within 0.1 eV of the edge, that vertical distance falls to zero.", "The magnetic cell is twice as large as the crystal's primitive cell. That folds the bands, so the next band can be the same one, brought from another wavevector."], "on_the_method": {"known_error": "We have no test on magnets or on bands as narrow as its holes', whose masses depend strongly on the functional and the U, and whose real carriers often hop as small polarons."}}, "run_times": {"this_property": ["r²SCAN+U+rVV10 single point with band energies, 7 runs (26 atoms, 64 k-points, spin-polarised): from 65 s to 3.9 min (both of those: bands at 160 k-points) on 16 vCPUs, summing to 18 min.", "BoltzTraP2, band interpolation and Boltzmann transport (26 atoms, 24 bands, 415 irreducible k-points): 7 s on 4 vCPUs (AMD EPYC).", "Together these used 4.8 vCPU-hours."]}}